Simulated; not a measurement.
{"title": "Surface group's replacement, on hydroxylated monoclinic HfO₂(-111), with 2.3 terminal OH and 2.3 bridging OH per nm²: CF₃COOH replaces a surface OH with O₂CCF₃, releasing H₂O", "sort": "surface group's replacement", "process": "Steps of this sort occur in a surface's treatment before or during atomic layer deposition. These molecules and this surface are one of many combinations that were calculated for comparison, and need not be a working process.", "equation": "OH* + CF₃COOH → O₂CCF₃* + H₂O", "notation": "A star marks what is bound to the surface.", "surface": "hydroxylated monoclinic HfO₂(-111), with 2.3 terminal OH and 2.3 bridging OH per nm²", "molecules": ["CF₃COOH, trifluoroacetic acid", "H₂O, water"], "series": [{"series": "on several surfaces: CF₃COOH replaces a surface OH with O₂CCF₃, releasing H₂O", "what_changes": "the surface", "here": "hydroxylated monoclinic HfO₂(-111), with 2.3 terminal OH and 2.3 bridging OH per nm²"}, {"series": "on hydroxylated monoclinic HfO₂(-111), with 2.3 terminal OH and 2.3 bridging OH per nm²: HY replaces a surface OH with Y, releasing H₂O", "what_changes": "the molecule HY", "here": "CF₃COOH"}], "method": {"slab": "The slab was cut from the bulk crystal, with 3 trilayers, of which the lowest is held. Water was split on it, at places that were sought with the learned potential PET-MAD and ranked in r²SCAN+rVV10. Its back has the same ending, which is held too. The cell has r²SCAN+rVV10's own lattice constants. A terminal OH can lean over to bridge two Hf at almost no change of energy, so an adsorbate can move it. On the like face of ZrO₂ every OH is bridging. For this record DFT relaxed all but the 45 held atoms of the slab's 126 (Hf₃₆H₁₂O₇₈), in a periodic cell of 11.87 by 12.09 Å at 114° (1.31 nm²) that is 30 Å high.", "dft": "Plane-wave PAW DFT in our DFT code, with a cutoff of 570 eV (around which the plane waves fade out), the Γ point alone, Gaussian smearing of 0.01 eV and a dipole correction. Each gas is one molecule in a box, at the same cutoff. Structures were converged on r²SCAN+rVV10's own forces, to 0.03 eV/Å unless a doubt says otherwise, by our optimiser, in which a learned potential only chooses the next point. Each energy is then a single point with a search for lower electronic states, magnetic ones included. The values in HSE06-D3(BJ), rev-vdW-DF2, RPBE and ωB97M-V are such single points on r²SCAN+rVV10's structures, and not those methods' own minima or saddles. RPBE has no dispersion term, so can put a state that dispersion binds, as it does a large adsorbed molecule, far too high.", "search": "Paths were searched with the potential PET-MAD (PET-MAD-S 1.6, learned from r²SCAN without spin), with D3(BJ) added. From 4 choices of reacting atoms it relaxed 224 poses with the bonds half made, tried to climb from 32 of them to saddles, and drove the bonds from 20 other starts, and found 24 paths, repeats included. The choices were of these sorts: in place of an OH bonded to one Hf, with the molecule's hydrogen going straight to the OH; in place of an OH bonded to one Hf, with the acid's other oxygen binding; at a Hf atom bonded to six O, beside an OH bonded to one Hf, with the molecule's hydrogen going straight to the OH; at a Hf atom bonded to six O, beside an OH bonded to one Hf, with the acid's other oxygen binding. A second learned potential made 170 further searches for saddles and relaxed 200 poses of the adsorbed gas. 6 of the lowest paths were then tried in DFT. The record gives one that runs downhill from the gas if there is one, and otherwise the lowest, preferring those without side reactions. Each saddle has a negative curvature in DFT, and was followed down on both sides. A lower path, or another reaction altogether, may exist. Any barrier between the gas and the path's start wasn't searched for in DFT.", "zero_point_terms": "They are harmonic, from the vibrations of 19 atoms at and around the reacting bonds, with all the others held. Each is for r²SCAN+rVV10's own states, and needn't suit a method whose value is between others.", "warnings": "The optimiser's points go through the program's interface for dynamics, which can warn of a trajectory's energy whenever the search jumps to an unrelated structure. A real change of electronic state at a given structure shows against its single point, and is then listed as a doubt."}, "known_errors": ["This sort of step hasn't been checked against measurements. Where 17 of our saddles' energies from the gas were set against experiments, mostly for small molecules on silicon and metals, r²SCAN+rVV10 was off by 0.38 eV on average (70% of their mean size), and too low in 16. On the same structures the error was 0.30 eV (55%) in rev-vdW-DF2, 0.28 eV (51%) in RPBE.", "In 97 random steps of this kind, searched with one potential, a second search with twice the tries found a path more than 0.1 eV lower, or one with no barrier, in 16, where barriers averaged 0.9 eV. Three slower ones hadn't ended, and neither search can find a mechanism that wasn't among its routes.", "On our structures, mostly of non-metals, VASP's single points repeated 133 of r²SCAN+rVV10's barriers to 0.008 eV on average (1% of their mean size), and 159 reaction energies to 0.012 eV (1%). A finer k-mesh moved such values by under 0.01 eV on average (under 1%), and by 0.17 eV at most.", "Energies are electronic ones, extrapolated to no smearing, with no zero-point, thermal or entropy terms and no spin–orbit coupling. They hold for this slab and coverage, and the slab's size wasn't varied for this case."], "doubts": ["Some of these results are doubtful; see the notes after them."], "reacting_bonds": {"site_and_mechanism": "at a Hf atom bonded to six O, beside an OH bonded to one Hf, with the molecule's hydrogen going straight to the OH", "bonds_to_form": ["H134–O121", "Hf108–O127"], "bonds_to_break": ["O127–H134"], "bonds_free_to_break_or_stay": ["Hf97–O121"]}, "outcome": "One saddle was found on the path. The path's largest rise is from the path's end to the products apart.", "values": [{"quantity": "barrier, for a later part of the step", "definition": "The energy of the saddle less that of the path's start.", "eV": {"r²SCAN+rVV10": 0.01, "HSE06-D3(BJ)": 0.01, "rev-vdW-DF2": 0.02, "RPBE": 0.06, "ωB97M-V": -0.01}, "agreement": "The slab's 4 methods with dispersion lie on both sides of zero, and span 0.03 eV.", "zero_point_term_to_add_eV": {"r²SCAN+rVV10": -0.02}}, {"quantity": "saddle's energy from the gas, for a later part of the step", "definition": "The energy of the saddle less that of the reactants apart. It's negative where the saddle lies below the gas's level.", "eV": {"r²SCAN+rVV10": -1.89, "HSE06-D3(BJ)": -1.77, "rev-vdW-DF2": -1.56, "RPBE": -0.57, "ωB97M-V": -1.9}, "agreement": "The slab's 4 methods with dispersion agree on the sign, and span 0.34 eV, or 18% of r²SCAN+rVV10's value. RPBE, without dispersion, has the same sign as r²SCAN+rVV10.", "zero_point_term_to_add_eV": {"r²SCAN+rVV10": 0.0}}, {"quantity": "reverse barrier, for a part of the step", "definition": "The energy of the saddle less that of the path's end.", "eV": {"r²SCAN+rVV10": 0.32, "HSE06-D3(BJ)": 0.3, "rev-vdW-DF2": 0.32, "RPBE": 0.32, "ωB97M-V": 0.31}, "agreement": "The slab's 4 methods with dispersion span 0.02 eV, or 6% of r²SCAN+rVV10's value.", "zero_point_term_to_add_eV": {"r²SCAN+rVV10": -0.07}}, {"quantity": "largest rise", "definition": "Each method's own largest rise from one state to a later one, between the reactants and the products, among the states that it calculated. In r²SCAN+rVV10 it's from the path's end to the products apart.", "eV": {"r²SCAN+rVV10": 1.27, "HSE06-D3(BJ)": 1.13, "rev-vdW-DF2": 1.09, "RPBE": 0.41, "ωB97M-V": 1.21}, "agreement": "The slab's 4 methods with dispersion span 0.18 eV, or 14% of r²SCAN+rVV10's value.", "zero_point_term_to_add_eV": {"r²SCAN+rVV10": -0.14}}, {"quantity": "adsorption energy", "definition": "The energy of the adsorbed complex less that of the reactants apart. It's negative where the gas binds, before it reacts. Only places near the reacting sites were searched.", "eV": {"r²SCAN+rVV10": -0.97, "HSE06-D3(BJ)": -0.82, "rev-vdW-DF2": -0.72, "RPBE": 0.15, "ωB97M-V": -0.96}, "agreement": "The slab's 4 methods with dispersion agree on the sign, and span 0.25 eV, or 26% of r²SCAN+rVV10's value. RPBE, without dispersion, has the opposite sign to r²SCAN+rVV10.", "zero_point_term_to_add_eV": {"r²SCAN+rVV10": 0.04}}, {"quantity": "reaction energy", "definition": "The energy of the products apart less that of the reactants apart. It's negative where the step releases energy. The surface after was relaxed from this path's end, and may not be in its lowest form.", "eV": {"r²SCAN+rVV10": -0.94, "HSE06-D3(BJ)": -0.95, "rev-vdW-DF2": -0.8, "RPBE": -0.48, "ωB97M-V": -1.0}, "agreement": "The slab's 4 methods with dispersion agree on the sign, and span 0.20 eV, or 21% of r²SCAN+rVV10's value. RPBE, without dispersion, has the same sign as r²SCAN+rVV10.", "zero_point_term_to_add_eV": {"r²SCAN+rVV10": -0.08}}, {"quantity": "reaction energy to the lowest product found", "definition": "The same equation's energy, to the lowest product of a separate search over sites and conformers, which a learned potential proposed and DFT relaxed. No path to that product was calculated. This case's series take this value. Its route or site, before it relaxed: in place of an OH bonded to one Hf, with the molecule's hydrogen going straight to the OH. In it Hf97 is bonded to O95, O88, O105, O109, O85, O127 and O78; O127 is bonded to C128 and Hf97.", "eV": {"r²SCAN+rVV10": -1.24, "HSE06-D3(BJ)": -1.24, "rev-vdW-DF2": -1.08, "RPBE": -0.68, "ωB97M-V": -1.31}, "agreement": "The slab's 4 methods with dispersion agree on the sign, and span 0.23 eV, or 19% of r²SCAN+rVV10's value. RPBE, without dispersion, has the same sign as r²SCAN+rVV10."}, {"quantity": "reaction energy before anything leaves", "definition": "The energy of the path's end less that of the reactants apart.", "eV": {"r²SCAN+rVV10": -2.21, "HSE06-D3(BJ)": -2.07, "rev-vdW-DF2": -1.88, "RPBE": -0.89, "ωB97M-V": -2.2}, "agreement": "The slab's 4 methods with dispersion agree on the sign, and span 0.33 eV, or 15% of r²SCAN+rVV10's value. RPBE, without dispersion, has the same sign as r²SCAN+rVV10.", "zero_point_term_to_add_eV": {"r²SCAN+rVV10": 0.06}}, {"quantity": "desorption energy of what leaves", "definition": "The energy of the products apart less that of the path's end. It includes the surface's relaxation afterwards, and no barrier to it was searched for.", "eV": {"r²SCAN+rVV10": 1.27, "HSE06-D3(BJ)": 1.13, "rev-vdW-DF2": 1.09, "RPBE": 0.41, "ωB97M-V": 1.21}, "agreement": "The slab's 4 methods with dispersion agree on the sign, and span 0.18 eV, or 14% of r²SCAN+rVV10's value. RPBE, without dispersion, has the same sign as r²SCAN+rVV10.", "zero_point_term_to_add_eV": {"r²SCAN+rVV10": -0.14}}], "notes": ["In the potential, 13 of the 24 paths that were found reached the product with no saddle.", "No rate is given, since the barrier or the vibrations that were calculated don't support one."], "states": {"about": "All of these are r²SCAN+rVV10's, unless a key names another method. An atom's number is its place in the cell, and a bonded neighbour is any atom within about 1.3 times the sum of the covalent radii, which at a saddle can be a mere contact. Energies count from the surface before the step, with any arriving gas far away. An imaginary wavenumber is from DFT's curvature along a direction that the optimiser's model gave, so its size is a lower limit. Stiff vibrations are the harmonic ones above 1300 cm⁻¹, of the atoms around the reacting bonds alone. A slab's gap and edges are those of the whole thin slab at its k-points, surface states and underside included, so they aren't the material's own. Where a molecule has no bound empty level, its LUMO is a state of its box. The dipole is the whole cell's, and is positive where its positive end is on top.", "in_order": [{"state": "the surface before the step", "is": "a minimum", "lengths_Å": {"Hf97–O121": 2.03}, "stiff_vibrations_per_cm": [3172, 3840], "bonded_neighbours_Å": {"Hf97": "O121 2.03, O95 2.07, O88 2.12, O105 2.15, O109 2.19, O85 2.19, O78 2.33", "Hf108": "O82 1.99, O95 2.05, O115 2.12, O87 2.13, O110 2.16, O113 2.23", "O121": "H124 0.96, Hf97 2.03"}, "bader_charges_e": {"Hf97": 2.72, "Hf108": 2.72, "O121": -1.25}, "gap_eV": {"r²SCAN+rVV10": 4.86, "HSE06-D3(BJ)": 5.98}, "band_edges_from_the_vacuum_eV": {"r²SCAN+rVV10": {"highest_filled": -7.01, "lowest_empty": -2.15}, "HSE06-D3(BJ)": {"highest_filled": -7.74, "lowest_empty": -1.76}}, "dipole_e_Å": 0.01}, {"state": "the arriving gas", "is": "a molecule of C₂HO₂F₃", "lengths_Å": {"O127–H134": 0.97}, "stiff_vibrations_per_cm": [1405, 1850, 3725], "bonded_neighbours_Å": {"O127": "H134 0.97, C128 1.34", "H134": "O127 0.97"}, "bader_charges_e": {"O127": -1.14, "H134": 0.61}, "homo_lumo_gap_eV": {"r²SCAN+rVV10": 5.75, "HSE06-D3(BJ)": 7.22}}, {"state": "the adsorbed complex", "is": "a minimum off the path, the lowest that was found with the gas whole, which may lie at another site", "energy_eV": -0.97, "lengths_Å": {"O127–H134": 0.97, "O129–Hf102": 2.31, "C128–O122": 2.41}, "stiff_vibrations_per_cm": [1395, 1797, 3176, 3730, 3839], "bonded_neighbours_Å": {"Hf102": "O81 2.04, O104 2.12, O114 2.13, O96 2.15, O110 2.16, O90 2.25, O129 2.31", "O122": "H125 0.96, Hf98 2.09", "O127": "H134 0.97, C128 1.32", "C128": "O129 1.21, O127 1.32, C130 1.54", "O129": "C128 1.21, Hf102 2.31", "H134": "O127 0.97"}, "bader_charges_e": {"Hf102": 2.74, "O122": -1.24, "O127": -1.14, "C128": 1.8, "O129": -1.26, "H134": 0.62, "sum over the atoms from the gas": -0.04}, "gap_eV": {"r²SCAN+rVV10": 4.2, "HSE06-D3(BJ)": 5.38}, "dipole_e_Å": 0.33, "other_bonds_since_the_reactants": "Hf102–O129 formed"}, {"state": "the path's start", "is": "a minimum", "energy_eV": -1.89, "lengths_Å": {"H134–O121": 1.03, "Hf108–O127": 3.4, "O127–H134": 1.48, "Hf97–O121": 2.19}, "stiff_vibrations_per_cm": [1467, 1593, 1649, 2560, 3819, 3845], "bonded_neighbours_Å": {"Hf97": "O95 2.05, O88 2.11, O105 2.13, O85 2.16, O109 2.17, O78 2.19, O121 2.19", "Hf108": "O82 1.99, O95 2.08, O110 2.14, O87 2.14, O115 2.15, O113 2.15", "O121": "H124 0.96, H134 1.03, Hf97 2.19", "O127": "C128 1.24", "H134": "O121 1.03"}, "bader_charges_e": {"Hf97": 2.73, "Hf108": 2.73, "O121": -1.27, "O127": -1.25, "H134": 0.67, "sum over the atoms from the gas": -0.14}, "gap_eV": {"r²SCAN+rVV10": 4.86, "HSE06-D3(BJ)": 5.98}, "dipole_e_Å": -0.1, "other_bonds_since_the_reactants": "Hf101–O129 formed"}, {"state": "the saddle", "is": "a saddle", "energy_eV": -1.89, "lengths_Å": {"H134–O121": 1.02, "Hf108–O127": 3.17, "O127–H134": 1.52, "Hf97–O121": 2.19}, "angles_deg": {"O127–H134–O121": 175, "Hf97–O121–H134": 122, "H134–O127–Hf108": 91}, "imaginary_wavenumber_per_cm": 83, "stiff_vibrations_per_cm": [1464, 1599, 1642, 2725, 3856, 3886], "bonded_neighbours_Å": {"Hf97": "O95 2.05, O88 2.11, O105 2.14, O85 2.16, O109 2.17, O121 2.19, O78 2.19", "Hf108": "O82 2.00, O95 2.08, O115 2.14, O87 2.14, O110 2.15, O113 2.15", "O121": "H124 0.96, H134 1.02, Hf97 2.19", "O127": "C128 1.25", "H134": "O121 1.02"}, "bader_charges_e": {"Hf97": 2.73, "Hf108": 2.74, "O121": -1.27, "O127": -1.26, "H134": 0.67}, "gap_eV": {"r²SCAN+rVV10": 4.86, "HSE06-D3(BJ)": 5.98}, "dipole_e_Å": -0.04, "other_bonds_since_the_reactants": "Hf101–O129 formed"}, {"state": "the path's end", "is": "a minimum", "energy_eV": -2.21, "lengths_Å": {"H134–O121": 1.0, "Hf108–O127": 2.25, "O127–H134": 2.54, "Hf97–O121": 2.25}, "stiff_vibrations_per_cm": [1456, 1631, 1648, 2995, 3784, 3808], "bonded_neighbours_Å": {"Hf97": "O95 2.05, O105 2.11, O88 2.12, O85 2.17, O78 2.17, O109 2.17, O121 2.25", "Hf108": "O95 2.05, O82 2.08, O113 2.15, O87 2.15, O110 2.17, O127 2.25, O115 2.26", "O121": "H124 0.96, H134 1.00, Hf97 2.25", "O127": "C128 1.26, Hf108 2.25", "H134": "O121 1.00"}, "bader_charges_e": {"Hf97": 2.72, "Hf108": 2.75, "O121": -1.24, "O127": -1.26, "H134": 0.65}, "gap_eV": {"r²SCAN+rVV10": 4.81, "HSE06-D3(BJ)": 5.96}, "dipole_e_Å": -0.14, "other_bonds_since_the_reactants": "Hf101–O129 formed"}, {"state": "the surface after the step", "is": "a minimum", "lengths_Å": {"Hf108–O127": 2.24}, "stiff_vibrations_per_cm": [1454, 1639, 3877], "bonded_neighbours_Å": {"Hf97": "O95 2.01, O78 2.08, O109 2.10, O88 2.11, O105 2.12, O85 2.15", "Hf108": "O82 2.07, O95 2.09, O113 2.15, O110 2.17, O115 2.17, O87 2.20, O127 2.24", "O127": "C128 1.26, Hf108 2.24"}, "bader_charges_e": {"Hf97": 2.69, "Hf108": 2.76, "O127": -1.25}, "gap_eV": {"r²SCAN+rVV10": 4.79, "HSE06-D3(BJ)": 5.92}, "band_edges_from_the_vacuum_eV": {"r²SCAN+rVV10": {"highest_filled": -7.28, "lowest_empty": -2.49}, "HSE06-D3(BJ)": {"highest_filled": -8.02, "lowest_empty": -2.1}}, "dipole_e_Å": -0.24, "other_bonds_since_the_reactants": "Hf101–O129 formed"}, {"state": "the leaving gas", "is": "a molecule of H₂O", "lengths_Å": {"H134–O121": 0.96}, "stiff_vibrations_per_cm": [1642, 3810, 3913], "bonded_neighbours_Å": {"O121": "H134 0.96, H124 0.96", "H134": "O121 0.96"}, "bader_charges_e": {"O121": -1.14, "H134": 0.57}, "homo_lumo_gap_eV": {"r²SCAN+rVV10": 7.22, "HSE06-D3(BJ)": 7.97}}]}, "structures": {"about": "Positions in Å of the reacting groups and the atoms that hold them, with the vacuum along +z. The slab is periodic in its plane, so two bonded atoms may be printed a cell apart. The minima and saddles are r²SCAN+rVV10's.", "the path's start": "O78 -3.98 9.31 12.54; O82 -5.87 6.27 13.58; O85 -2.39 10.90 13.90; O87 -8.68 7.17 13.90; O88 -3.19 7.34 14.09; O95 -5.57 8.75 14.93; Hf97 -3.61 9.32 14.70; Hf101 -6.73 10.59 14.98; O105 -4.69 11.15 14.94; Hf108 -6.88 7.14 15.06; O109 -1.60 8.94 15.42; O110 -7.81 5.25 15.41; O113 -7.99 8.92 15.53; O115 -5.21 6.27 16.11; O121 -3.77 8.95 16.86; H124 -3.00 8.95 17.43; O127 -5.97 8.59 18.00; C128 -6.78 9.52 17.90; O129 -6.68 10.56 17.19; C130 -8.05 9.35 18.77; F131 -8.67 8.20 18.46; F132 -7.71 9.29 20.07; F133 -8.92 10.34 18.62; H134 -4.66 8.88 17.38", "the saddle": "O78 -3.97 9.31 12.54; O82 -5.86 6.27 13.59; O85 -2.39 10.90 13.90; O87 -8.68 7.17 13.91; O88 -3.18 7.34 14.08; O95 -5.57 8.76 14.90; Hf97 -3.62 9.32 14.70; Hf101 -6.73 10.59 14.97; O105 -4.69 11.15 14.92; Hf108 -6.88 7.15 15.07; O109 -1.61 8.93 15.42; O110 -7.82 5.25 15.42; O113 -7.99 8.93 15.52; O115 -5.20 6.27 16.08; O121 -3.79 9.05 16.86; H124 -3.03 8.89 17.43; O127 -6.05 8.44 17.85; C128 -6.81 9.43 17.83; O129 -6.66 10.50 17.20; C130 -8.07 9.27 18.72; F131 -8.74 8.16 18.39; F132 -7.70 9.17 20.01; F133 -8.91 10.31 18.62; H134 -4.68 8.83 17.30", "the path's end": "O78 -3.97 9.31 12.54; O82 -5.87 6.22 13.62; O85 -2.39 10.90 13.89; O87 -8.69 7.14 13.93; O88 -3.18 7.32 14.07; O95 -5.58 8.71 14.80; Hf97 -3.63 9.30 14.68; Hf101 -6.73 10.57 14.95; O105 -4.66 11.11 15.01; Hf108 -6.91 7.19 15.14; O109 -1.62 8.94 15.43; O110 -7.80 5.23 15.45; O113 -8.03 9.01 15.38; O115 -5.08 6.31 16.12; O121 -3.86 8.53 16.79; H124 -2.99 8.37 17.17; O127 -6.80 7.86 17.28; C128 -6.62 9.02 17.73; O129 -6.47 10.10 17.13; C130 -6.55 9.08 19.27; F131 -7.67 8.57 19.81; F132 -5.51 8.33 19.70; F133 -6.39 10.32 19.73; H134 -4.33 7.65 16.71"}, "notes_on_the_results": {"doubts": ["At the path's start O127–H134 parted already. No saddle was located for that, and one may lie higher.", "One of the potential's lowest adsorbed complexes reacted as DFT relaxed it, by this step or another, so there may be a way with no barrier, or a deeper well before the saddle.", "At the saddle none of the step's own bonds is clearly forming or breaking: each is either well beyond a bond's length or little changed by the unstable mode, in which H118 moves most. So it's either a very loose saddle or that of another motion on the way, such as a group's turning. Values that rest on it are this path's, and a better path may lie lower.", "The barrier counts from the path's start, in which a bond has already changed, and which lies 0.92 eV below the whole adsorbed gas."]}, "run_times": ["search for the step's paths with the learned potential PET-MAD and D3(BJ) (134 atoms): 3,514 s on 16 vCPUs (AMD EPYC).", "first guesses at the step's saddles with the learned potential PET-MAD and D3(BJ) (134 atoms): 291 s on 16 vCPUs (AMD EPYC).", "searches for saddles and their ends with a learned potential, and not DFT, 3 runs (134 atoms): 38 to 109 s each on one shared H100.", "turning groups about their bonds, with no energies: 2 s on 4 vCPUs (Intel Xeon).", "relaxations with a learned potential, and not DFT, 2 runs (131 to 134 atoms): 39 to 57 s each on one shared H100.", "checks of the proposed structures with the learned potential PET-MAD and D3(BJ), 2 runs (134 atoms): 50 to 188 s each on 8 vCPUs (AMD EPYC).", "r²SCAN+rVV10 relaxation in our DFT code, with the learned potential PET-MAD choosing the steps, 10 runs (126 to 134 atoms): 47 to 590 s each on 16 vCPUs (AMD EPYC, Intel Xeon).", "r²SCAN+rVV10 single point in our DFT code, with a search for lower electronic states, 13 runs (126 to 134 atoms): 109 to 269 s each on 16 vCPUs (AMD EPYC).", "r²SCAN+rVV10 relaxation of a molecule in our DFT code, with the learned potential PET-MAD choosing the steps, 2 runs (3 to 8 atoms): 25 to 41 s each on 8 vCPUs (AMD EPYC).", "r²SCAN+rVV10 single point of a molecule in our DFT code, with a search for lower electronic states, 2 runs (3 to 8 atoms): 29 to 31 s each on 8 vCPUs (AMD EPYC).", "r²SCAN+rVV10 search for saddles and their ends in our DFT code, with the learned potential PET-MAD choosing the steps (134 atoms): 2,321 s on 16 vCPUs (AMD EPYC).", "search for the lowest product with the learned potential PET-MAD and D3(BJ) (134 atoms): 508 s on 16 vCPUs (AMD EPYC).", "rev-vdW-DF2 single point in our DFT code, with a search for lower electronic states, 3 runs (126 to 134 atoms): 84 to 104 s each on 16 vCPUs (AMD EPYC).", "RPBE single point in our DFT code, with a search for lower electronic states, 3 runs (126 to 134 atoms): 46 to 97 s each on 16 vCPUs (AMD EPYC).", "HSE06-D3(BJ) single point in our DFT code, with a search for lower electronic states, 3 runs (126 to 134 atoms): 20 to 29 s each on one H200.", "ωB97M-V single point in our DFT code, with a search for lower electronic states, 3 runs (126 to 134 atoms): 53 to 61 s each on one H200.", "rev-vdW-DF2 single point of a molecule in our DFT code, with a search for lower electronic states, 2 runs (3 to 8 atoms): 19 s each on 8 vCPUs (AMD EPYC).", "RPBE single point of a molecule in our DFT code, with a search for lower electronic states, 2 runs (3 to 8 atoms): 9 to 16 s each on 8 vCPUs (AMD EPYC).", "HSE06-D3(BJ) single point of a molecule in our DFT code, with a search for lower electronic states, 2 runs (3 to 8 atoms): 22 to 36 s each on 8 vCPUs (AMD EPYC).", "ωB97M-V single point of a molecule in our DFT code, with a search for lower electronic states, 2 runs (3 to 8 atoms): 56 to 100 s each on 8 vCPUs (AMD EPYC).", "rev-vdW-DF2 single points on 4 structures in our DFT code, with a search for lower electronic states (134 atoms): 392 s on 16 vCPUs (AMD EPYC).", "RPBE single points on 4 structures in our DFT code, with a search for lower electronic states (134 atoms): 446 s on 16 vCPUs (AMD EPYC).", "HSE06-D3(BJ) single points on 4 structures in our DFT code, with a search for lower electronic states (134 atoms): 83 s on one H200.", "ωB97M-V single points on 4 structures in our DFT code, with a search for lower electronic states (134 atoms): 261 s on one H200.", "r²SCAN+rVV10 force constants by finite differences in our DFT code, 6 runs (126 to 134 atoms): 1,179 to 3,197 s each on 16 vCPUs (AMD EPYC, Intel Xeon).", "r²SCAN+rVV10 force constants by finite differences in our DFT code, 2 runs (3 to 8 atoms): 60 to 148 s each on 8 vCPUs (AMD EPYC)."]}